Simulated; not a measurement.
{"formula": "RbF", "space_group": "Fm-3m", "property": "sound speeds, the Debye temperature, and rough estimates of the thermal conductivity", "method": {"name": "Christoffel's equation for sound, starting from the crystal as relaxed in r²SCAN+D4", "program": "dft", "run_in": "r²SCAN+D4", "by_quantity": ["Debye temperature, longitudinal speed of sound, transverse speed of sound: r²SCAN+D4, from the elastic constants"], "in_general": "The elastic constants, from strained cells in the ground state's own method, give the speeds and the Debye temperature. Cahill's model gives the conductivity of a glass, and Slack's formula a rough one for the crystal, with no scattering calculated and the anharmonicity guessed from Poisson's ratio. In our test on 51 measured crystals, with r²SCAN's elastic constants, Slack's was typically off by a factor of 2.6, either way. The ground state's own program gives the stresses. Our own scripts fit the elastic constants to them, and apply the published formulas."}, "structure": {"cell": {"a": 5.623}, "sites": [["Rb", "4a", 0, 0, 0], ["F", "4b", 0.5, 0.5, 0.5]], "relaxed_in": "r²SCAN+D4", "starting_structure": "a measured one from the Crystallography Open Database"}, "values": {"longitudinal_sound_speed_of_a_polycrystal_in_km/s": 3.58, "shear_sound_speed_of_a_polycrystal_in_km/s": 1.91, "Debye_mean_of_the_sound_speeds_in_km/s": 2.08, "highest_sound_speed_in_any_direction_in_km/s": 4.14, "lowest_sound_speed_in_any_direction_in_km/s": 1.53, "acoustic_impedance_of_a_polycrystal_in_MRayl": 14.0, "Debye_temperature_from_the_elastic_constants_in_K": 220, "least_lattice_thermal_conductivity_at_300_K_by_Cahill's_model_in_W/(m_K)": 0.5, "lattice_thermal_conductivity_at_300_K_by_Slack's_formula_in_W/(m_K)": 3.2}, "notes_on_the_results": {"notes": ["Sound, from the elastic constants by the DFT code's r²SCAN+D4: in a polycrystal 3.58 km/s lengthwise and 1.91 in shear, from a bulk modulus of 31.0 GPa, a shear modulus of 14.3 GPa and a density of 3.90 g/cm³. Its acoustic impedance is 14.0 MRayl.", "The three waves' speeds in km/s are 4.14, 1.53 and 1.53 along a. Over all directions they range from 1.53 to 4.14.", "Debye temperature: 220 K, from a mean speed of 2.08 km/s, which is over the single crystal's directions and weights the slowest waves most.", "Cahill's model gives 0.50 W/(m K) at 300 K for the conductivity that its lattice would have as a glass, which is roughly the least that it could have.", "Slack's formula gives 3.2 W/(m K) at 300 K, for 2 atoms in the primitive cell and a Grüneisen parameter of 1.77, which is only guessed from Poisson's ratio, 0.30. No scattering of phonons was calculated.", "A scan of these strained cells with the program dftd4 found no sharp step in D4."]}, "run_times": {"this_calculation": ["r²SCAN+D4 relaxation in a fixed cell for the elastic constants, 3 runs (2 atoms, 432 k-points, 1 step): 1 to 3 s each on 4 vCPUs, summing to 7 s.", "dftd4, D4 dispersion coefficients under strain (2 atoms): 1 s on 4 vCPUs (AMD EPYC).", "Together these used 32 vCPU-seconds."]}}